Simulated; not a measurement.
{"formula": "SrPdGa6", "space_group": "P4/mmm", "property": "Bader charges", "method": {"name": "r²SCAN, with Bader's analysis of the density", "program": "our DFT code", "known_error": "In our tests on over 100 crystals, our DFT code's and VASP's mean charges of an element differed by 0.01 e in the median, and by about 0.3 e at most, in perchlorates, where our DFT code's match a calculation with all the electrons."}, "notes": ["Sites are numbered by element in the order of the structure's list, and are given only where an element's atoms differ by 0.05 e or more.", "A Bader charge is not an oxidation state: in a salt it's usually smaller, and in an alloy it also counts how the atoms share the space.", "Our own script averages the atoms' charges, and gives any maximum of the density on a bond between two like atoms of a non-metal or metalloid to those atoms.", "Electrons between the atoms, as in an electride, count as an atom's unless the density has a maximum there."], "values": {"mean_charges_e": {"Sr": 1.36, "Pd": -0.93, "Ga": -0.07}, "charges_of_unlike_sites_e": {"Ga1": -0.48, "Ga2": 0.13}, "mean_basin_volumes_Å3": {"Sr": 19.1, "Pd": 20.3, "Ga": 19.3}}, "structure": {"cell": {"a": 4.388, "c": 8.051}, "sites": [["Sr", "1a", 0, 0, 0], ["Pd", "1b", 0, 0, 0.5], ["Ga", "2h", 0.5, 0.5, 0.1541], ["Ga", "4i", 0, 0.5, 0.3317]], "relaxed_in": "r²SCAN", "starting_structure": "a calculated one from the Open Quantum Materials Database"}, "ground_state": {"method": "r²SCAN", "program": "our DFT code", "energy_above_hull_meV_per_atom": 0, "magnetic_order": "none"}, "run_times": {"this_property": ["Our DFT code, r²SCAN single point with Bader charges (8 atoms, 576 k-points): 23 s on 4 vCPUs (AMD EPYC)."]}}